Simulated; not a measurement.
{"formula": "HgMnTe2", "space_group": "R3m", "property": "electric field gradients and quadrupole couplings", "method": {"name": "r²SCAN+rVV10", "program": "dft", "known_error": "These runs use the DFT code's usual PAW data, as the ground state did."}, "notes": ["The gradients are for atoms at rest. Vzz is the tensor's principal value of largest size. A coupling is the size of eQVzz/h, for the isotope's tabulated quadrupole moment Q (Stone, IAEA, INDC(NDS)-0833, 2021). A site's number counts its element's sites in the structure's order.", "Spin–orbit coupling is left out, which can move the gradients at and beside Hg and Te. In our tests it moved some heavy elements' by next to nothing, and Bi's in Bi₂Se₃ by over half.", "We haven't compared a gradient at Hg with measurement, so the known error doesn't cover it.", "The gradients are those of the magnetic state, whose order, uneven filling of the orbitals or slight distortion can give a site a gradient or an asymmetry that the structure's symmetry forbids. Where it makes a site's atoms differ, the largest is given. An NQR line leaves out the hyperfine field of that order, which would split it.", "The remaining notes are on the crystal's structure and ground state.", "r²SCAN+rVV10 can give a metal moments that are too large, or that the real one lacks, and can choose the wrong order."], "caution": "Some of these results are doubtful; see the notes after them.", "structure": {"cell": {"a": 3.9, "c": 24.53}, "sites": [["Hg", "3a", 0, 0, 0], ["Mn", "3a", 0, 0, 0.1683], ["Te", "3a", 0, 0, 0.5636], ["Te", "3a", 0, 0, 0.7722]], "relaxed_in": "r²SCAN+rVV10", "starting_structure": "a calculated one from the Alexandria database"}, "values": {"sites": {"Hg": {"Vzz_1e21_V_per_m2": -6.51, "asymmetry": 0.0, "Vzz_axis": "along c", "isotope": "201Hg", "quadrupole_coupling_size_MHz": 60.9, "highest_NQR_line_MHz": 30.5}, "Mn": {"Vzz_1e21_V_per_m2": 0.08, "asymmetry": 0.0, "isotope": "55Mn", "quadrupole_coupling_size_MHz": 0.615, "highest_NQR_line_MHz": 0.184}, "Te1": {"Vzz_1e21_V_per_m2": 4.6, "asymmetry": 0.0}, "Te2": {"Vzz_1e21_V_per_m2": 5.92, "asymmetry": 0.0}}}, "ground_state": {"method": "r²SCAN+rVV10", "program": "dft", "energy_above_hull_meV_per_atom": 103, "magnetic_order": "ferromagnetic"}, "notes_on_the_results": {"notes": ["At Mn, Te1 and Te2, a coarser mesh of k-points may change the gradient by up to a quarter, or by 0.04 × 10²¹ V/m² where it is small.", "The remaining notes are on the crystal's structure and ground state.", "The crystal's relaxation moved far from the starting structure.", "The crystal's strongest bonds, judged by their lengths, formed layers before its relaxation, and now form a three-dimensional network.", "Another structure of this formula, one built by analogy with a form of CdMnTe₂, in space group R3m too but with its atoms arranged differently, lies 80 meV per atom below the crystal."]}, "run_times": {"this_property": ["r²SCAN+rVV10 single point with electric field gradients (4 atoms, 10,800 k-points, spin-polarised): 2.9 min on 16 vCPUs (Intel Xeon).", "r²SCAN+rVV10 single point with electric field gradients on a coarser k-mesh as a check (4 atoms, 4,624 k-points, spin-polarised): 53 s on 16 vCPUs (Intel Xeon).", "Together these used 60 vCPU-minutes."]}}